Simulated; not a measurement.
{"formula": "MgZrO3", "space_group": "R-3", "property": "Seebeck coefficient against doping and temperature", "of": {"carriers": "holes"}, "method": {"name": "Boltzmann equation at a constant relaxation time, on r²SCAN's bands with spin–orbit coupling", "program": "The DFT code and BoltzTraP2 26.3.1", "known_error": "In our only tests with gaps over 1 eV in r²SCAN, on three oxides and TiCoSb, whose gaps reach 2.2 eV, it fell short of all 14 measured coefficients, typically by a third."}, "notes": ["BoltzTraP2 interpolated the bands from 291 k-points that symmetry leaves distinct, and misses further points near the edges by about 2 meV.", "Each mass is that of one parabolic band with as many holes and the same conductivity or Seebeck coefficient.", "The values without an axis are for grains of all orientations side by side.", "While one sign of carrier conducts, the coefficient depends on how the relaxation time changes with energy, and not on its length. The second set of values has scattering in proportion to the density of states, which in doped crystals missed measurements by more, nearly always falling short, and sometimes had the wrong sign.", "Doping only moves the Fermi level in the static crystal's bands, which is crude at 10²¹ per cm³. Phonon drag and polarons are left out, and whether the crystal can be so doped or so heated isn't calculated.", "The remaining notes are on the crystal's structure and ground state.", "The gap in r²SCAN is typically 20 to 30% too narrow, by our tests."], "caution": "Some of these results are doubtful; see the notes after them.", "structure": {"cell": {"a": 5.335, "c": 14.124}, "sites": [["Mg", "6c", 0, 0, 0.1456], ["Zr", "6c", 0, 0, 0.3588], ["O", "18f", 0.0034, 0.3013, 0.251]], "relaxed_in": "r²SCAN", "starting_structure": "a calculated one from the Alexandria database"}, "values": {"net_doping_per_cm3": [1e+18, 1e+19, 1e+20, 1e+21], "seebeck_coefficient_microvolt_per_K": {"300 K": [817, 618, 420, 222], "600 K": [868, 669, 471, 272], "900 K": [903, 704, 506, 308]}, "seebeck_coefficient_with_scattering_by_density_of_states_microvolt_per_K": {"300 K": [782, 584, 386, 193], "600 K": [852, 654, 455, 258], "900 K": [893, 695, 497, 299]}, "seebeck_coefficient_by_axis_microvolt_per_K": {"a": {"300 K": [818, 620, 422, 223], "600 K": [868, 670, 471, 272], "900 K": [903, 705, 506, 308]}, "c": {"300 K": [814, 615, 417, 219], "600 K": [868, 669, 471, 272], "900 K": [902, 704, 506, 308]}}, "conductivity_over_relaxation_time_1e18_per_ohm_m_s": {"300 K": [0.0074, 0.074, 0.74, 7.0], "600 K": [0.0048, 0.048, 0.47, 4.5], "900 K": [0.0035, 0.035, 0.35, 3.4]}, "conductivity_over_relaxation_time_by_axis_1e18_per_ohm_m_s": {"a": {"300 K": [0.007, 0.07, 0.7, 6.7], "600 K": [0.0045, 0.045, 0.45, 4.3], "900 K": [0.0033, 0.033, 0.33, 3.2]}, "c": {"300 K": [0.0082, 0.082, 0.81, 7.7], "600 K": [0.0052, 0.052, 0.52, 5.0], "900 K": [0.0038, 0.038, 0.38, 3.7]}}, "fermi_level_below_the_valence_band_top_eV": {"300 K": [-0.19, -0.13, -0.07, -0.01], "600 K": [-0.44, -0.32, -0.2, -0.08], "900 K": [-0.7, -0.52, -0.34, -0.16]}, "conductivity_mass_in_electron_masses": {"300 K": [3.8, 3.8, 3.8, 4.0], "600 K": [5.9, 5.9, 6.0, 6.2], "900 K": [8.0, 8.0, 8.0, 8.3]}, "seebeck_mass_in_electron_masses": {"300 K": [12, 12, 12, 12], "600 K": [9.1, 9.1, 9.1, 8.8], "900 K": [7.9, 7.9, 7.9, 7.8]}, "highest_power_factor_over_relaxation_time_1e10_W_per_m_K2_s": {"300 K": 34, "600 K": 34, "900 K": 32}, "doping_at_that_power_factor_per_cm3": {"300 K": 1e+21, "600 K": 1e+21, "900 K": 1e+21}, "seebeck_coefficient_at_that_power_factor_microvolt_per_K": {"300 K": 222, "600 K": 272, "900 K": 308}, "gap_of_these_bands_eV": 5.1}, "ground_state": {"method": "r²SCAN", "program": "dft", "energy_above_hull_meV_per_atom": 70, "magnetic_order": "none"}, "notes_on_the_results": {"notes": ["The bands have a gap of 5.10 eV, against a gap of 5.10 eV without spin–orbit coupling.", "Within 0.3 eV of their top, the valence bands have maxima at a point near k = (0.35, −0.23, 0.79) (6 valleys), at Γ (one valley, 0.12 eV lower), at Γ (one valley, 0.15 eV lower), at a point near k = (0.06, 0.26, 0.23) (6 valleys, 0.21 eV lower) and further off at other points. Here k is in the reciprocal axes of the conventional cell. Valleys with a barrier of under 15 meV between them count as one.", "The highest power factor is sought among the dopings of 10¹⁷ to 10²¹ per cm³ that give the coefficient the carriers' own sign, and leave the Fermi level within 0.5 eV of the gap. At 300, 600 and 900 K it is still rising at one of those limits.", "The remaining notes are on the crystal's structure and ground state.", "Another structure of this formula, one from Alexandria in space group R3c, lies 23 meV per atom below the crystal."]}, "run_times": {"this_property": ["r²SCAN+SOC single point with band energies, 2 runs (10 atoms, 98 k-points): 6 s (bands at 60 k-points) and 15 s (bands at 267 k-points) on 16 vCPUs (AMD EPYC).", "BoltzTraP2, band interpolation and Boltzmann transport (10 atoms, 11 bands, 291 irreducible k-points): 8 s on 4 vCPUs (Intel Xeon).", "BoltzTraP2, band interpolation and search for valleys (10 atoms, 11 bands, 291 irreducible k-points): 2 s on 4 vCPUs (Intel Xeon).", "Together these used 6.3 vCPU-minutes."]}}